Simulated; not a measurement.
{"formula": "Co2C", "space_group": "Pnnm", "property": "orbital make-up of the electronic states", "method": {"name": "r²SCAN, with Löwdin's projections of the states", "program": "our DFT code", "known_error": "In our tests on 61 crystals, our DFT code and VASP agreed within 0.05 eV on a centre and 1 point on a share nine times in ten, but another choice of orbitals often changes a share by 10 to 60% of itself, and typically moves a centre by 0.1 eV, or by 0.3 for an early metal's d and 0.7 for a metal's p."}, "notes": ["Our DFT code projects the states on free atoms' orbitals, made orthogonal by Löwdin's method, and our own script averages over energy, so counts and shares are approximate.", "A shell's centre is the mean energy of the middle 80% of its filled states, over all its element's atoms, and its marks are the means around their 10% and 90% points. Its count includes its share of the bonds, so a formally empty shell has one too.", "Energies are from the Fermi level, and states are counted down to −12 eV, or −17 for C 2p. A shell may have gaps between its marks, so its centre is a mean and needn't be a level. Weight in a distant band can pull a mark far out, and the centre too.", "Densities of states are of both spins, and are converged to about 5%, except beside narrow peaks and in dips. Those at the Fermi level are averaged over about 0.1 eV, so beside a steep edge they take in its tail.", "The rest of the states lies in shells that aren't named, such as most elements' outer s, or in no orbital, as between the atoms. Most metals' empty p shells aren't projected on, so their neighbours' counts and shares take in part of that weight.", "The remaining notes are on the crystal's structure and ground state.", "r²SCAN puts the magnetic metals Cr, Fe and Co too low in energy beside many of their compounds, so one that has been made can seem unstable, most of all where that element is among its competing phases.", "r²SCAN can give a metal moments that are too large, or that the real one lacks, and can choose the wrong order."], "values": {"filled_shells": {"Co 3d": {"electrons_per_atom": 7.7, "centre_eV": -2.13, "lower_mark_eV": -5.2, "upper_mark_eV": -0.5}, "C 2p": {"electrons_per_atom": 3.4, "centre_eV": -5.77, "lower_mark_eV": -7.3, "upper_mark_eV": -3.5}}, "states_at_the_fermi_level_per_eV_per_atom": 0.46, "mean_states_per_eV_per_atom_in_ranges_from_the_fermi_level": {"−1.5 to 0 eV": 1.51, "−0.3 to 0 eV": 1.18, "0 to 0.3 eV": 0.29, "0 to 1.5 eV": 0.43}, "shares_at_the_fermi_level_percent": {"Co 3d": 92, "C 2p": 4, "the rest": 4}, "states_at_the_fermi_level_per_eV_per_atom_of_its_element": {"Co 3d": 0.64, "C 2p": 0.049}}, "structure": {"cell": {"a": 4.293, "b": 4.41, "c": 2.855}, "sites": [["Co", "4g", 0.2591, 0.3469, 0], ["C", "2a", 0, 0, 0]], "relaxed_in": "r²SCAN", "starting_structure": "a measured one from the Crystallography Open Database"}, "ground_state": {"method": "r²SCAN", "program": "our DFT code", "energy_above_hull_meV_per_atom": 251, "magnetic_order": "antiferromagnetic"}, "notes_on_the_results": {"notes": ["Within 1.5 eV of the Fermi level the density of states, per eV and atom and averaged over about 0.1 eV, is highest (2.25) at −1.00 eV. It stays above half of that from −1.38 to −0.58 eV. Within 1.5 eV of the Fermi level it is lowest (0.22) at +1.45 eV."]}, "run_times": {"this_property": ["Our DFT code, r²SCAN single point with density of states (6 atoms, 768 k-points, 5,175-point k-mesh for the density of states, spin-polarised): 55 s on 16 vCPUs (Intel Xeon)."]}}